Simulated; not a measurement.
{"conductor": "W (bcc)", "space_group": "Im-3m (229)", "shape": "a free-standing wire along [100]", "atoms_in_the_bare_cut's_repeat": "W6", "nominal_diameter_nm_at_r²SCAN's_lattice": 0.62, "series": ["The wires of W (bcc) along [100]"], "about": "The ballistic conductance counts the channels that are open along the current, with the atoms at rest. It's the most that this perfect periodic structure could pass, with ideal contacts, and isn't a resistivity: a real line conducts far less once it's longer than a mean free path, and roughness can scatter its surface's states most.", "method": "Plane-wave PAW DFT in VASP, in r²SCAN, PBEsol, RPBE and PBEsol+SOC, at 450 eV, with the datasets W_sv, about 11 Å of vacuum and no dipole correction. The structure is r²SCAN's, and in PBEsol and RPBE it's scaled evenly to that method's own bulk volume, without being relaxed again. PBEsol+SOC adds spin–orbit coupling to PBEsol's converged potential, without further self-consistency. The self-consistent run, which gives the work function, has a Gaussian smearing of 0.06 eV, and k-points that span 60 Å or more. In its fixed potential we took the bands and their slopes at 88 k-points in r²SCAN, on a mesh that is 5 times as fine near the Fermi level. Our own script then continued each level linearly across its cell of that mesh, found the chemical potential at 300 K, and averaged the number of open channels over the electrons' energies. The bulk's values are calculated likewise, along the same direction. The nominal diameter and cross-section are those of a cylinder that holds the conductor's atoms at the bulk's mean volume for an atom. The excess energy is at 0 K, over as much of the bulk crystal as its atoms make. 1 fΩ m² is 10⁻¹⁵ Ω m², and one quantum is 77.5 µS.", "structure_found_by": "Of the round cuts of about this diameter through the crystal, we took the one that breaks the fewest bonds for its girth, by a count of bonds and not by DFT. It keeps r²SCAN's bulk lattice along its axis, in the shortest repeat. PBEsol relaxed all its atoms, both as cut and from a shaken start with no symmetry. The shaken one ended no lower, to within 4 meV, so r²SCAN then relaxed the other. Longer repeats and other packings weren't searched, so it needn't be the lowest form, and a real wire might reconstruct or break up. r²SCAN's relaxation has 0.1 eV of smearing, and k-points that span 40 Å or more. With those it also tried a start with parallel moments and one with mixed signs. No moment of 0.1 μB stayed that lowers the cell by 3 meV, so the final runs start with no spin. r²SCAN was also searched again with its final run's settings, from parallel and mixed moments, and the lowest settled state is taken if it's over 3 meV lower, in that method alone and with no further relaxation.", "tests": "Our sums gave free electrons' exact conductance within 1% in one, two and three dimensions, but they can miscount at a node or a small gap, usually upwards, unless the mesh there is very fine. Several metals' bulk conductances are within about 1% of those that a second code, our DFT code, gave by another method, and CoSi's and CuAl2's within 3%. A finer mesh moved most tested bulks' by at most about 1%. In six wires, of Cu, Ru, Mo, NiAl, CoSi and NbAs, a cutoff of 600 eV, 5 Å more vacuum or denser k-points in the self-consistent run moved r²SCAN's conductance by at most 1.3%, its excess energy by 0.2% and its work function by 0.09 eV (2%). Two other settings matter more. ", "lab_check": "The conductance hasn't been checked against measurements. The work functions missed our check, on 24 clean faces of ten elements, in films of 1.5 nm or more, against Derry, Kern and Worth's recommended values (as arXiv:1902.07811 quotes them). On average r²SCAN's were 0.28 eV (5.9%) off, PBEsol's 0.20 eV (4.2%) and RPBE's 0.41 eV (8.7%), mostly too low, where our mark was 5%. Their changes between faces were 38 to 43% off, against a mark of 35%, though about 89% had the right sign.", "doubts": ["Some of these results are doubtful; see the notes after them."], "results": {"r²SCAN": {"ballistic_conductance_along": {"[100]": {"in_quanta_of_2e2_over_h": 5.54, "per_area_of_the_cross_section_per_fOhm_m2": 1.42, "the_bulk's_per_fOhm_m2": 0.875, "over_the_bulk's": 1.62, "quanta_with_the_chemical_potential_shifted_by_eV": {"-0.2": 9.15, "-0.1": 8.02, "+0.1": 1.77, "+0.2": 1.95}, "conductivity_over_the_bulk's_if_all_states_had_one_lifetime": 0.876}}, "density_of_states_at_the_chemical_potential_per_eV_and_atom_of_the_conductor": 1.17, "the_bulk's_density_of_states": 0.37, "work_function_eV": 3.94, "excess_energy_eV_per_atom": 2.356, "excess_energy_per_nominal_surface_J_m2": 3.66}, "PBEsol": {"lengths_scaled_by": 0.9949, "ballistic_conductance_along": {"[100]": {"in_quanta_of_2e2_over_h": 5.25, "per_area_of_the_cross_section_per_fOhm_m2": 1.36, "the_bulk's_per_fOhm_m2": 0.989, "over_the_bulk's": 1.37, "quanta_with_the_chemical_potential_shifted_by_eV": {"-0.2": 9.08, "-0.1": 9.22, "+0.1": 1.66, "+0.2": 3.17}, "conductivity_over_the_bulk's_if_all_states_had_one_lifetime": 0.686}}, "density_of_states_at_the_chemical_potential_per_eV_and_atom_of_the_conductor": 1.26, "the_bulk's_density_of_states": 0.442, "work_function_eV": 4.05, "excess_energy_eV_per_atom": 2.395, "excess_energy_per_nominal_surface_J_m2": 3.76}, "RPBE": {"lengths_scaled_by": 1.008, "ballistic_conductance_along": {"[100]": {"in_quanta_of_2e2_over_h": 5.25, "per_area_of_the_cross_section_per_fOhm_m2": 1.33, "the_bulk's_per_fOhm_m2": 0.901, "over_the_bulk's": 1.47, "quanta_with_the_chemical_potential_shifted_by_eV": {"-0.2": 8.99, "-0.1": 8.38, "+0.1": 1.62, "+0.2": 2.87}, "conductivity_over_the_bulk's_if_all_states_had_one_lifetime": 0.747}}, "density_of_states_at_the_chemical_potential_per_eV_and_atom_of_the_conductor": 1.28, "the_bulk's_density_of_states": 0.428, "work_function_eV": 3.85, "excess_energy_eV_per_atom": 2.086, "excess_energy_per_nominal_surface_J_m2": 3.19}, "PBEsol+SOC": {"lengths_scaled_by": 0.9949, "ballistic_conductance_along": {"[100]": {"in_quanta_of_2e2_over_h": 3.47, "per_area_of_the_cross_section_per_fOhm_m2": 0.899, "the_bulk's_per_fOhm_m2": 0.89, "over_the_bulk's": 1.01, "quanta_with_the_chemical_potential_shifted_by_eV": {"-0.2": 6.48, "-0.1": 6.46, "+0.1": 1.36, "+0.2": 2.84}, "conductivity_over_the_bulk's_if_all_states_had_one_lifetime": 0.327}}, "density_of_states_at_the_chemical_potential_per_eV_and_atom_of_the_conductor": 1.29, "the_bulk's_density_of_states": 0.411}}, "agreement_on_the_conductance_per_area": {"[100]": {"range_across_methods_as_percent_of_their_mean": 42, "it_is": "within 3% of the bulk's in at least one method"}}, "inside_the_wire": {"about": "In r²SCAN. The shares of the conductance along [100] weigh each state by its projections on the atoms' spheres, which favour d orbitals.", "a_bond_joins_atoms_of_the_ideal_cut_within_A": 3.3, "percent_of_the_bulk's_bonds_lost": 43, "mean_change_in_a_bond's_length_percent": -4.2, "widest_distance_across_between_nuclei_A": 4.7, "percent_of_atoms_that_lost_a_bond": 100, "percent_of_the_conductance_on_those": 100}, "structure_in_r²SCAN": {"repeat_A": [[3.1728, 0.0, 0.0]], "currents'_directions": {"[100]": [1.0, 0.0, 0.0]}, "atoms_A": [["W", 0.0, 4.0, 5.89], ["W", 1.586, 4.0, 7.966], ["W", 1.586, 6.166, 5.994], ["W", 1.586, 1.834, 5.994], ["W", 0.0, 6.166, 7.863], ["W", 0.0, 1.834, 7.863]]}, "notes_on_the_results": {"doubts": ["In r²SCAN, PBEsol, RPBE and PBEsol+SOC the conductance changes by over half within 0.1 eV of the chemical potential, so a small error in the levels would move it much."]}, "run_times": ["r²SCAN relaxation of a bulk crystal, in VASP, 2 runs (1 atoms): 13 to 32 s each on 16 vCPUs (AMD EPYC, Intel Xeon).", "r²SCAN bands of a bulk crystal, in VASP (1 atoms): 272 s on 16 vCPUs (AMD EPYC).", "PBEsol relaxation of a bulk crystal, in VASP, 2 runs (1 atoms): 5 to 12 s each on 16 vCPUs (AMD EPYC).", "PBEsol bands of a bulk crystal, in VASP (1 atoms): 67 s on 16 vCPUs (Intel Xeon).", "RPBE relaxation of a bulk crystal, in VASP, 2 runs (1 atoms): 11 to 16 s each on 16 vCPUs (AMD EPYC, Intel Xeon).", "RPBE bands of a bulk crystal, in VASP (1 atoms): 48 s on 16 vCPUs (Intel Xeon).", "PBEsol bands with spin–orbit coupling of a bulk crystal, in VASP (1 atoms): 193 s on 16 vCPUs (Intel Xeon).", "PBEsol relaxation of a wire, in VASP, 2 runs (6 atoms): 72 to 75 s each on 16 vCPUs (AMD EPYC, Intel Xeon).", "r²SCAN relaxation of a wire, in VASP (6 atoms): 197 s on 16 vCPUs (Intel Xeon).", "r²SCAN single point of a wire, in VASP, 4 runs (6 atoms): 162 to 614 s each on 16 vCPUs (AMD EPYC, Intel Xeon).", "r²SCAN bands of a wire, in VASP (6 atoms): 582 s on 16 vCPUs (AMD EPYC).", "r²SCAN single point of a bulk crystal, in VASP (1 atoms): 45 s on 16 vCPUs (Intel Xeon).", "PBEsol bands of a wire, in VASP (6 atoms): 289 s on 16 vCPUs (AMD EPYC).", "PBEsol single point of a bulk crystal, in VASP (1 atoms): 21 s on 16 vCPUs (AMD EPYC).", "RPBE bands of a wire, in VASP (6 atoms): 300 s on 16 vCPUs (AMD EPYC).", "RPBE single point of a bulk crystal, in VASP (1 atoms): 20 s on 16 vCPUs (AMD EPYC).", "PBEsol bands with spin–orbit coupling of a wire, in VASP (6 atoms): 779 s on 16 vCPUs (AMD EPYC)."]}